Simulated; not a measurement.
{"formula": "Cu3S2F2", "space_group": "P2_1/c", "property": "altermagnetism and spin splitting", "method": {"name": "r²SCAN", "program": "dft", "known_error": "Its classing of a given order agreed with a second analysis for all 137 antiferromagnets in our tests, so it is as sure as the calculated order and structure."}, "notes": ["These values belong to the calculated collinear order, which may well not be the real one, and another order would have others.", "The remaining notes are on the crystal's structure and ground state.", "r²SCAN can give a metal moments that are too large, or that the real one lacks, and can choose the wrong order."], "caution": "The crystal's structure or ground state is in some doubt; see the notes after the results.", "values": {"is_altermagnet": false, "largest_spin_moment_within_a_sphere_μB": 0.48, "best_other_order_less_best_altermagnet_meV_per_magnetic_atom": -8.1}, "structure": {"cell": {"a": 5.289, "b": 7.77, "c": 6.113, "beta": 120.34}, "sites": [["Cu", "2a", 0, 0, 0], ["Cu", "4e", 0.3434, 0.0821, 0.7012], ["S", "4e", 0.4019, 0.1562, 0.0774], ["F", "4e", 0.1408, 0.517, 0.8611]], "relaxed_in": "r²SCAN", "starting_structure": "a calculated one from the Alexandria database"}, "ground_state": {"method": "r²SCAN", "program": "dft", "energy_above_hull_meV_per_atom": 119, "magnetic_order": "antiferromagnetic"}, "notes_on_the_results": {"notes": ["In the calculated order, spins are opposed in all of the Cu1–Cu1 pairs at 4.94 Å and in all at 5.29 Å. An element's sites are numbered as they come in the structure. The real crystal's pattern can be another.", "It isn't an altermagnet, since a translation takes one spin's atoms to the other's, which makes the two spins' bands the same at every k-point. Of the orders that were searched, the best altermagnet lies 8.1 meV per magnetic atom higher. That compares the best order of each sort on the structure and k-points of the search's rougher runs, and so leaves out what each gains by relaxing.", "The remaining notes are on the crystal's structure and ground state.", "The ground state's bands, in r²SCAN, touch or overlap only slightly, and that functional can close a real gap."]}}